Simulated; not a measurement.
{"material": "amorphous SiO₂/largely crystalline HfO₂ with an oxide layer of 75% Ti and 25% Pr", "family": "dipole layers between amorphous silica and largely crystalline hafnia", "design": {"dopant": "Ti", "codopant": "Pr", "share": 25}, "added_cations_1e14_per_cm2": {"Pr": 1.81, "Ti": 5.44}, "method": "Learned potentials made this structure. NEP89 quenched the two films, and PET-MAD relaxed them, and then, with every mass set to 25 u, melted the middle of the stack at 5000 K, held it at 3200 K for 4.5 ps, cooled it to 1400 K in 9 ps and then to 100 K, and relaxed it. r²SCAN in our DFT code at 500 eV (PAW, Γ point, dipole correction) then relaxed it for up to 12 steps, towards 0.12 eV/Å. Atoms tagged 0 stayed where the potentials put them, and those tagged 2 moved as one body. The undoped stacks' and crystalline oxides' values were calculated beforehand in our DFT code, with the same PAW files. A threshold shift is the vacuum step of a blank, which is the same stack with a layer of HfO₂, less this stack's. The learned potential is poor for open 4f shells, so it melted La in place of Pr, and only the DFT relaxation tells the two apart. There Pr is trivalent, with its 4f electrons held in the core, so their levels are left out of the gap.", "check_against_measurements": "This method missed its check: for six elements, differences between mean shifts were 0.32 V off, where 0.25 was allowed and predicting no change gives 0.44. That supports a large change's direction, and not its size. The other quantities are unchecked. No measured shift was compared for Pr. Measured with Ti alone, in other stacks: about +0.25 V for 1 nm of its oxide (Maeng et al., Applied Physics Letters 96, 082905, 2010).", "limits": "There is no silicon channel, gate metal or fixed charge, and the layer was put at the interface by hand. The potentials have no explicit long-range electrostatics. PET-MAD's energies favour large dipoles more than r²SCAN's do, so it probably exaggerates differences between layers. The slab's free faces can set its gap. The melt's height is fixed by an assumed volume for each oxide, which the added thickness mostly repeats.", "note": "This is one small glass. Its step scatters from glass to glass by 0.6 to 1.2 V, depending on the layer, so only the mean of many is a prediction. A state's shares are as our DFT code divides it among the atoms, and another division would give other shares.", "caution": "Some of these results are doubtful; see the notes after them.", "zero_of_the_shifts": "The blank only adds HfO₂ to HfO₂, which should shift nothing, yet its vacuum step lies 0.26 ± 0.05 V from that of the stack with no layer, for an unknown cause. So the zero of these shifts is unsure by about that much, and those from the blank were mostly more negative than the measured ones. This layer's mean shift is negative from the blank and positive from the stack with no layer, so the calculation doesn't show which way it moves a threshold.", "threshold_shift_of_all_cells_V": {"mean": -0.144, "standard_error": 0.068, "cells": 127, "mean_from_the_stack_with_no_layer": 0.122}, "r2SCAN": {"vacuum_step_hafnia_less_silica_eV": -0.677, "slab_gap_eV": 3.28, "highest_filled_state_shares": {"O": 0.95, "Si": 0.0, "Hf": 0.05, "Pr": 0.0, "Ti": 0.0}, "lowest_empty_state_shares": {"O": 0.19, "Si": 0.0, "Hf": 0.01, "Pr": 0.01, "Ti": 0.78}, "threshold_shift_V": -1.152, "largest_force_left_eV_per_angstrom": 0.094, "dopants": {"Pr": {"effective_coordination_number": 6.53, "oxygen_bond_angstrom": 2.472, "share_of_its_oxygens_on_Si": 0.36, "share_of_its_oxygens_on_Hf": 0.5}, "Ti": {"effective_coordination_number": 4.39, "oxygen_bond_angstrom": 1.87, "share_of_its_oxygens_on_Si": 0.27, "share_of_its_oxygens_on_Hf": 0.5}}, "Si_O_Si_bridges": 43, "oxygens_on_one_Si": 10, "O_O_bonds": 0}, "structure_from_the_learned_potentials": {"cell_angstrom": [10.5, 10.5, 29.0], "elements": "O O Si O O Si O O O O Si Si O Si O O Si Si Si O Si O O O Si Si O O O O Si Si O O O O Si O O O O O Si O Si Si O Si O O O O Si O O O O O O O O Si O Si Si Si O O Si O O O O O Hf O O O O O O Hf Hf Hf Hf O Hf Hf O O O O O O O Hf O Hf O O O O O O Hf O Hf Hf O O Hf O Hf O O O O O Hf Hf Hf O O Hf O O O Hf O O O Hf Hf O O Hf O O O O Hf Hf O O O Pr O O Ti O Pr O O O O Ti O O O Ti O Ti O O O Ti Ti", "tags": "10011100110111100111001010010100011010000001010000110001011001111111010121122121211112211111222221211221122211222122111111112222111221221211222211111111111111111111111", "positions_angstrom": [[8.435, 5.08, 12.163], [4.109, 6.675, 7.464], [1.584, 4.051, 7.988], [9.009, 9.608, 12.3], [5.962, 4.499, 11.185], [0.792, 4.127, 13.026], [2.352, 7.379, 5.711], [8.678, 5.124, 7.605], [2.313, 1.554, 9.662], [8.785, 3.54, 9.777], [1.629, 8.667, 6.432], [5.202, 5.577, 14.809], [8.156, 0.126, 14.692], [1.334, 8.347, 9.648], [0.057, 0.526, 10.758], [1.655, 8.47, 8.058], [7.398, 9.168, 8.521], [4.212, 1.111, 12.155], [1.707, 0.54, 10.79], [1.756, 5.003, 12.065], [3.836, 0.393, 6.289], [2.869, 3.189, 7.52], [4.756, 2.629, 12.514], [0.127, 3.354, 7.823], [2.186, 5.422, 10.576], [7.943, 5.652, 6.241], [7.91, 9.407, 5.421], [10.28, 8.539, 10.085], [6.96, 10.434, 7.6], [1.737, 6.909, 10.209], [5.672, 6.67, 7.884], [6.789, 10.482, 5.98], [5.194, 10.15, 5.739], [2.158, 9.516, 10.418], [4.626, 0.775, 10.595], [5.534, 3.272, 6.646], [9.356, 9.882, 13.864], [0.074, 8.82, 5.944], [6.182, 8.06, 8.58], [6.534, 6.389, 6.553], [7.602, 4.289, 5.368], [2.514, 9.981, 6.038], [3.943, 3.288, 6.29], [7.52, 2.766, 12.152], [9.007, 8.393, 6.146], [9.456, 9.766, 10.751], [3.984, 0.674, 7.895], [2.973, 6.073, 6.458], [8.116, 2.613, 7.271], [3.692, 1.853, 5.536], [10.229, 3.27, 12.088], [1.564, 4.336, 9.573], [9.042, 3.619, 8.119], [3.614, 4.779, 5.636], [7.008, 1.477, 5.335], [3.768, 5.38, 10.336], [8.846, 6.849, 5.594], [10.355, 5.157, 13.938], [9.382, 8.447, 14.642], [8.65, 8.45, 7.745], [5.913, 5.393, 8.852], [3.916, 1.527, 9.298], [2.56, 0.971, 12.143], [8.762, 3.66, 11.416], [6.086, 3.542, 12.454], [5.038, 4.509, 9.886], [8.508, 3.203, 14.919], [4.647, 3.009, 9.367], [7.038, 2.917, 6.105], [8.044, 9.787, 9.898], [1.665, 5.462, 7.21], [3.686, 5.06, 15.103], [0.487, 5.877, 23.658], [3.689, 2.05, 15.786], [2.659, 4.131, 19.45], [8.127, 7.619, 21.65], [5.407, 0.623, 21.845], [1.566, 2.438, 19.612], [8.171, 2.367, 23.604], [3.931, 9.281, 20.023], [0.482, 2.378, 23.663], [5.181, 9.458, 18.388], [2.764, 7.518, 19.584], [2.512, 3.58, 15.953], [5.412, 5.8, 18.209], [0.48, 9.38, 23.665], [6.879, 4.118, 23.231], [7.879, 7.714, 19.542], [9.274, 9.336, 20.016], [1.332, 4.134, 17.686], [6.824, 5.906, 19.68], [6.784, 2.298, 19.825], [8.127, 4.116, 21.646], [8.171, 9.364, 23.61], [5.406, 4.123, 21.841], [1.629, 7.629, 23.236], [0.156, 0.625, 21.847], [2.264, 0.462, 19.577], [2.877, 7.634, 21.649], [4.904, 0.283, 13.367], [6.682, 9.405, 19.846], [8.127, 0.615, 21.651], [5.406, 7.626, 21.843], [9.302, 2.404, 19.942], [5.256, 2.369, 18.426], [0.154, 7.628, 21.849], [4.291, 2.374, 22.13], [6.878, 7.619, 23.234], [9.339, 7.332, 18.068], [6.232, 0.635, 18.118], [1.627, 0.628, 23.239], [8.176, 5.863, 23.604], [9.542, 2.372, 22.133], [3.672, 0.589, 18.219], [5.73, 2.371, 23.658], [2.922, 9.38, 23.609], [1.031, 1.955, 16.39], [4.09, 2.593, 20.012], [7.913, 4.072, 19.555], [10.254, 9.224, 18.062], [0.013, 2.517, 18.155], [2.946, 10.21, 14.948], [6.422, 4.013, 18.111], [7.916, 0.574, 19.359], [2.878, 4.126, 21.645], [2.928, 5.878, 23.6], [2.925, 2.381, 23.607], [9.544, 5.872, 22.132], [8.659, 1.757, 17.443], [0.9, 9.475, 16.405], [4.056, 5.809, 19.924], [9.54, 9.375, 22.136], [6.876, 0.618, 23.236], [8.389, 6.192, 15.083], [5.734, 5.872, 23.655], [4.294, 5.875, 22.127], [9.349, 5.821, 20.017], [0.156, 4.123, 21.847], [3.828, 7.567, 17.872], [1.462, 8.98, 19.296], [1.632, 4.126, 23.234], [4.29, 9.375, 22.134], [5.729, 9.371, 23.662], [2.877, 0.632, 21.652], [9.326, 4.301, 18.024], [3.145, 7.907, 15.483], [1.461, 5.944, 19.425], [5.151, 7.118, 14.306], [7.938, 1.688, 15.744], [0.665, 6.508, 16.574], [7.169, 8.148, 15.76], [1.633, 3.358, 14.145], [1.395, 7.443, 14.127], [5.171, 9.552, 16.178], [5.933, 5.787, 16.243], [4.684, 0.601, 15.188], [0.39, 0.565, 18.626], [8.376, 9.691, 17.665], [0.201, 0.258, 14.01], [10.476, 6.86, 14.916], [3.897, 4.077, 17.818], [1.348, 0.401, 15.416], [6.389, 7.712, 17.992], [6.161, 4.527, 13.826], [6.169, 1.731, 15.72], [8.423, 4.796, 14.034], [10.415, 5.765, 18.298]]}, "structure_after_r2SCAN": {"cell_angstrom": [10.5, 10.5, 29.0], "elements": "O O Si O O Si O O O O Si Si O Si O O Si Si Si O Si O O O Si Si O O O O Si Si O O O O Si O O O O O Si O Si Si O Si O O O O Si O O O O O O O O Si O Si Si Si O O Si O O O O O Hf O O O O O O Hf Hf Hf Hf O Hf Hf O O O O O O O Hf O Hf O O O O O O Hf O Hf Hf O O Hf O Hf O O O O O Hf Hf Hf O O Hf O O O Hf O O O Hf Hf O O Hf O O O O Hf Hf O O O Pr O O Ti O Pr O O O O Ti O O O Ti O Ti O O O Ti Ti", "tags": "10011100110111100111001010010100011010000001010000110001011001111111010121122121211112211111222221211221122211222122111111112222111221221211222211111111111111111111111", "positions_angstrom": [[8.56, 4.785, 12.173], [4.109, 6.675, 7.464], [1.584, 4.051, 7.988], [9.064, 9.261, 12.243], [6.128, 4.263, 11.074], [0.892, 3.812, 12.908], [2.352, 7.379, 5.711], [8.678, 5.124, 7.605], [2.319, 1.475, 9.712], [8.807, 3.459, 9.73], [1.629, 8.667, 6.432], [5.289, 5.126, 14.6], [8.173, -0.274, 14.551], [1.378, 8.243, 9.635], [0.096, 0.352, 10.791], [1.655, 8.47, 8.058], [7.398, 9.168, 8.521], [4.326, 0.872, 12.039], [1.748, 0.401, 10.81], [1.757, 4.865, 12.044], [3.836, 0.393, 6.289], [2.869, 3.189, 7.52], [4.86, 2.383, 12.388], [0.127, 3.354, 7.823], [2.262, 5.34, 10.602], [7.943, 5.652, 6.241], [7.91, 9.407, 5.421], [10.311, 8.388, 10.021], [6.96, 10.434, 7.6], [1.845, 6.821, 10.181], [5.672, 6.67, 7.884], [6.789, 10.482, 5.98], [5.194, 10.15, 5.739], [2.201, 9.395, 10.412], [4.68, 0.629, 10.461], [5.534, 3.272, 6.646], [9.449, 9.517, 13.796], [0.074, 8.82, 5.944], [6.182, 8.06, 8.58], [6.534, 6.389, 6.553], [7.602, 4.289, 5.368], [2.514, 9.981, 6.038], [3.943, 3.288, 6.29], [7.644, 2.455, 11.989], [9.007, 8.393, 6.146], [9.498, 9.597, 10.725], [3.984, 0.674, 7.895], [2.973, 6.073, 6.458], [8.116, 2.613, 7.271], [3.692, 1.853, 5.536], [10.349, 2.992, 11.926], [1.646, 4.288, 9.565], [9.042, 3.619, 8.119], [3.614, 4.779, 5.636], [7.008, 1.477, 5.335], [3.86, 5.271, 10.48], [8.846, 6.849, 5.594], [10.454, 4.662, 13.969], [9.512, 8.092, 14.595], [8.65, 8.45, 7.745], [5.913, 5.393, 8.852], [3.908, 1.489, 9.291], [2.678, 0.755, 12.136], [8.868, 3.416, 11.348], [6.22, 3.231, 12.285], [5.091, 4.439, 9.877], [8.471, 2.719, 14.809], [4.632, 2.965, 9.339], [7.038, 2.917, 6.105], [8.083, 9.739, 9.894], [1.665, 5.462, 7.21], [3.791, 4.573, 14.901], [0.655, 5.235, 23.317], [3.444, 1.266, 15.276], [2.838, 3.486, 19.123], [8.295, 6.977, 21.308], [5.575, -0.019, 21.503], [1.723, 1.817, 19.236], [8.34, 1.725, 23.262], [4.06, 8.666, 19.697], [0.65, 1.736, 23.322], [5.328, 8.84, 18.111], [2.899, 6.89, 19.26], [2.62, 3.027, 15.709], [5.602, 5.232, 17.936], [0.648, 8.738, 23.323], [7.047, 3.476, 22.89], [8.055, 7.14, 19.223], [9.464, 8.706, 19.666], [1.45, 3.625, 17.378], [7.03, 5.304, 19.361], [6.954, 1.676, 19.488], [8.295, 3.474, 21.304], [8.34, 8.722, 23.268], [5.574, 3.481, 21.5], [1.797, 6.987, 22.894], [0.325, -0.017, 21.506], [2.406, -0.162, 19.228], [3.045, 6.992, 21.307], [5.15, -0.024, 13.105], [6.844, 8.784, 19.568], [8.295, -0.027, 21.31], [5.574, 6.984, 21.502], [9.47, 1.79, 19.624], [5.446, 1.726, 18.071], [0.323, 6.986, 21.507], [4.459, 1.732, 21.789], [7.046, 6.977, 22.892], [9.487, 6.715, 17.763], [6.418, -0.028, 17.838], [1.795, -0.014, 22.897], [8.344, 5.221, 23.263], [9.71, 1.73, 21.791], [3.81, -0.026, 17.862], [5.898, 1.729, 23.317], [3.091, 8.738, 23.267], [1.116, 1.461, 16.095], [4.25, 1.955, 19.668], [8.064, 3.433, 19.22], [10.468, 8.601, 17.648], [0.149, 1.923, 17.832], [3.168, 9.485, 14.436], [6.557, 3.419, 17.803], [8.104, -0.058, 19.054], [3.046, 3.484, 21.304], [3.096, 5.236, 23.258], [3.093, 1.739, 23.265], [9.712, 5.23, 21.79], [8.736, 1.186, 17.199], [1.274, 9.08, 16.13], [4.226, 5.159, 19.574], [9.708, 8.733, 21.794], [7.044, -0.024, 22.894], [8.537, 5.785, 15.003], [5.902, 5.23, 23.314], [4.463, 5.233, 21.785], [9.558, 5.169, 19.689], [0.324, 3.481, 21.506], [4.004, 6.938, 17.576], [1.616, 8.35, 18.928], [1.8, 3.484, 22.892], [4.458, 8.733, 21.792], [5.897, 8.729, 23.32], [3.046, -0.01, 21.31], [9.468, 3.713, 17.686], [3.197, 7.33, 15.276], [1.636, 5.316, 19.164], [5.219, 6.651, 14.09], [7.843, 1.236, 15.615], [0.962, 6.217, 16.392], [7.273, 7.688, 15.532], [1.793, 2.951, 13.88], [1.405, 6.986, 13.85], [5.269, 8.967, 15.917], [6.089, 5.271, 15.988], [4.73, -0.03, 14.903], [0.5, -0.052, 18.294], [8.562, 9.07, 17.344], [0.311, -0.134, 13.876], [10.59, 6.451, 14.789], [4.009, 3.316, 17.43], [1.699, -0.025, 15.074], [6.559, 7.136, 17.71], [6.309, 4.131, 13.679], [6.019, 1.294, 15.73], [8.506, 4.364, 14.003], [10.571, 5.17, 18.052]]}, "notes_on_the_results": {"known_limit": "Where our DFT code holds a lanthanide's 4f shell in the core, it uses pslibrary's PAW files with an added f projector. That projector was set by agreement with VASP, so a repeat in VASP isn't wholly independent. "}, "run_times": ["melt and quench of 2 cells with the learned potential PET-MAD, 64 runs (167 atoms): 2,218 to 6,392 s each on 4 vCPUs (AMD EPYC, Intel Xeon).", "r²SCAN relaxation in our DFT code, 128 runs (167 atoms): 130 to 1,013 s each on 16 vCPUs (AMD EPYC, Intel Xeon).", "HSE06 single point in our DFT code, 4 runs (167 atoms): 500 to 757 s each on 16 vCPUs (AMD EPYC)."]}